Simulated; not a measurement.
{"formula": "BaSnF4", "space_group": "R-3m", "property": "effective masses", "method": {"name": "r²SCAN without spin–orbit coupling or phonons, as the bare bands' conductivity masses, averaged over each edge's carriers at 300 K", "program": "The DFT code and BoltzTraP2 26.3.1", "known_error": "We have no test on bands as narrow as its holes', whose masses depend strongly on the functional, and whose real carriers often hop as small polarons, while in our tests the electrons' masses of 12 semiconductors were 8% off HSE06's."}, "notes": ["A carrier's mass is the harmonic mean over directions.", "The distance to the next band is the least at one k-point, among the states within 0.1 eV of the edge.", "Spin–orbit coupling on its heavy atoms can change the masses markedly.", "Values are capped at 50 mₑ. A heavier mass is only rough, and the interpolation's noise can make it far too light.", "Coordinates of k are in the reciprocal axes of the conventional cell.", "The remaining notes are on the crystal's structure and ground state.", "The gap of a halide in r²SCAN is typically 25 to 35% too narrow, by our tests."], "caution": "The crystal's structure or ground state is in some doubt; see the notes after the results.", "values": {"electron_mass_mₑ": 0.63, "electron_masses_by_direction_mₑ": {"in the ab plane": 0.77, "along c": 0.47}, "electron_density_of_states_mass_mₑ": 0.64, "effective_density_of_conduction_states_at_300_K_per_cm3": 1.3e+19, "conduction_bottom_at": "zone-boundary point k = (0, 0, 1.5)", "distance_to_the_next_conduction_band_eV": 1.82, "hole_mass_mₑ": 3.7, "hole_masses_by_direction_mₑ": {"in the ab plane": 2.5, "along c": "over 50"}, "hole_density_of_states_mass_mₑ": 11, "effective_density_of_valence_states_at_300_K_per_cm3": 9e+20, "valence_top_at": "near k = (0.34, 0.32, 0.5)", "distance_to_the_next_valence_band_eV": 2.46}, "structure": {"cell": {"a": 4.273, "c": 20.582}, "sites": [["Ba", "3a", 0, 0, 0], ["Sn", "3b", 0, 0, 0.5], ["F", "6c", 0, 0, 0.1303], ["F", "6c", 0, 0, 0.3794]], "relaxed_in": "r²SCAN", "starting_structure": "a calculated one from the Materials Project"}, "ground_state": {"method": "r²SCAN", "program": "dft", "energy_above_hull_meV_per_atom": 128, "magnetic_order": "none"}, "notes_on_the_results": {"notes": ["The valence band comes within 0.02 eV of its top at a point near k = (0.32, 0.32, 0) too.", "Holes, whose edge lies at a point near k = (0.34, 0.32, 0.5): 2.47 mₑ in the ab plane and 160 along c, with a harmonic mean of 3.68. Their band comes within 0.02 eV of that edge at a point near k = (0.32, 0.32, 0). Their density-of-states mass, with all bands and valleys, is 10.9 mₑ. At the edge's own wavevector, the next band lies 2.56 eV lower. Among the states within 0.1 eV of the edge, that vertical distance falls to about 2.46 eV.", "The remaining notes are on the crystal's structure and ground state.", "The crystal lies 128 meV per atom above another structure of this formula, one from the Materials Project in space group P4/nmm."]}, "run_times": {"this_property": ["r²SCAN single point with band energies, 7 runs (6 atoms, 108 k-points): from 6 s (bands at 58 k-points) to 17 s (bands at 320 k-points) on 4 vCPUs, summing to 75 s.", "BoltzTraP2, band interpolation and Boltzmann transport (6 atoms, 2 bands, 564 irreducible k-points): 38 s on 4 vCPUs (AMD EPYC).", "Together these used 7.5 vCPU-minutes."]}}